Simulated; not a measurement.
{"step": "CH3C(CH3)O* → CH3CCH3* + O*", "face": "γ-TiAl(110)", "about": "Part of a network of reactions for the thermal atomic layer deposition of TiAl on itself. The slab was cut from the crystal at rev-vdW-DF2's lattice (a = 2.808, c = 4.064 Å), and is 8.4 Å thick, with its lowest 57% of atoms held and Al outermost. Its indices are those of the usual four-atom cell, whose a is √2 times that one. In rev-vdW-DF2 it had the lowest surface energy, by only 1 to 3%, of 8 endings of 5 low-index faces that aren't polar, each in its smallest cell, at chemical potentials midway between those of the film's equilibria with its two neighbouring solids. In rev-vdW-DF2's tests of this slab with Cl, CO and an adatom, a finer k-mesh than the energies' moved an energy of adsorption by up to 0.02 eV (1.3%), a wider cell (where the site was the same) by 0.02 eV (1.4%), and more held layers by 0.09 eV (6.0%), where the percentages are of those energies' mean size. The film is taken to be this form of the crystal, though it may grow in another, or be amorphous. The clean slab has no moment in rev-vdW-DF2, but r²SCAN+rVV10 has a magnetic state that is 5 meV an atom lower, which isn't used.", "method": "Plane-wave PAW DFT in our DFT code. rev-vdW-DF2 made the structures and vibrations, from starts that learned potentials proposed, and r²SCAN+rVV10, optB88-vdW and RPBE are single points on those structures. optB88-vdW is close kin to rev-vdW-DF2, so their agreement shows little, and RPBE has no dispersion, so it binds large fragments too weakly. A star marks what is adsorbed. Each fragment is alone in its cell on a clean face, where a film that grows is crowded and rough. Energies are electronic, with no zero-point energy unless they say so. The slab is Al48Ti36, with its lowest 48 atoms held, in a cell of 1.37 nm² by 25 Å, with a dipole correction. Its k-mesh is 2×2 shifted for structures and 3×3 for energies, which are extrapolated from a Gaussian smearing of 0.2 eV. Each energy had a search for lower electronic states. rev-vdW-DF2's also tested for a magnet, and the other methods have spin only where it found one. Wavenumbers are with the slab held still, so by the reduced mass the stretch of a bond to one of its atoms is too low, by up to about half where that atom is much the lighter. Reactants and products are each at their lowest found, and apart, from runs that aren't among those timed here. Free molecules and solids were relaxed in rev-vdW-DF2 too, in cells and meshes of their own, and each method has one cutoff for them and the slab. Atoms count as bonded within 1.22 times the sum of their covalent radii plus 0.1 Å, and hollows of different stacking aren't told apart.", "search": "The learned potential PET-MAD began 18 scans and 40 guesses with the bonds half made, and refined the lowest, which it also tried at 24 other places. Another learned potential climbed from 32 copies of the lowest tops. DFT tried 1 of the lowest paths, and a lower one may exist. Moves between sites and conformers are taken to be faster than the step. One calculator jumped between all these structures, which is the likely cause of any warning on its trajectory's energy.", "known_errors": ["Against 15 barriers of small molecules on Ru, Rh, Ir and NiAl, derived from measurements (three are those of functionals that match molecular beams, one of them RPBE), the mean absolute error was 0.41 eV (46% of the mean size) in rev-vdW-DF2, 0.50 (55%) in r²SCAN+rVV10, 0.35 (39%) in optB88-vdW and 0.16 (18%) in RPBE. On average rev-vdW-DF2 put the 7 from the gas 0.56 eV (77%) too low, the 5 splittings on the surface 0.29 eV (31%) too low and the 3 recombinations 0.28 eV (22%) too high. In rev-vdW-DF2, 29 differences between them of over 0.2 eV (0.87 on average) were 58% off, and 86% had the right sign. So rev-vdW-DF2 missed our pass mark (0.2 eV and 25%, with differences under 50% off and 85% right in sign). RPBE met it. Trends between faces are barely tested. No measured case had a halogen, a precursor or a large ligand, or was on Mo or a silicide.", "A random 162 steps were searched again on PET-MAD alone, about three times as hard and from another seed. In rev-vdW-DF2 its top was over 0.1 eV lower (about 14% of a typical barrier) in 24, and that much higher in 11. Only 10 of the lower ones were converged saddles that lead to the products, and those were at most 0.5 eV lower.", "As a test of the program alone, VASP made r²SCAN+rVV10 single points on the same structures for 1099 steps of smaller fragments without spin. Its barriers differed from our DFT code's by a mean 0.004 eV (0.6% of their mean size), and by at most 0.03."], "outcome": "The top is a saddle that was converged on DFT's forces, with a negative curvature along its mode. DFT relaxations from its two sides gave the structures before and after it. Those could stop at 0.05 eV/Å, so either may be a shelf and no true minimum.", "top_above_the_reactants_eV": {"rev-vdW-DF2": 0.24, "r²SCAN+rVV10": 0.23, "optB88-vdW": 0.21, "RPBE": 0.15, "range": "0.09 eV, 43% of their mean size (0.03 eV without RPBE)"}, "top_above_the_free_molecule_eV": {"rev-vdW-DF2": -1.33, "r²SCAN+rVV10": -1.37, "optB88-vdW": -1.49, "RPBE": -0.16, "range": "1.33 eV, 122% of their mean size (0.16 eV without RPBE)", "signs": "agree"}, "reaction_energy_eV": {"rev-vdW-DF2": -0.84, "r²SCAN+rVV10": -0.82, "optB88-vdW": -0.91, "RPBE": -0.92, "range": "0.10 eV, 11% of their mean size (0.09 eV without RPBE)", "signs": "agree"}, "rates": {"about": "By transition-state theory, at kT/h over the highest in free energy of the top and the two sides, with no tunnelling, diffusion or count of equivalent paths. Where two fragments meet, a constant is per site, and is to be multiplied by both coverages. The adsorbate's atoms vibrate harmonically on a rigid slab, with imaginary modes and those under 50 cm⁻¹ raised to that, which understates the entropy of what is loosely bound.", "°C": [200, 300, 400], "forward": {"rev-vdW-DF2_zero_point_change_to_the_top_eV": -0.08, "rev-vdW-DF2_prefactor_over_the_top_at_300_°C_per_s": "2.2e+13", "log10_rate_constant_per_s": {"rev-vdW-DF2": [11.6, 12.0, 12.2], "r²SCAN+rVV10": [11.7, 12.0, 12.3], "optB88-vdW": [11.9, 12.2, 12.4], "RPBE": [12.5, 12.7, 12.8], "range": [0.9, 0.7, 0.6], "range_without_RPBE": [0.3, 0.2, 0.2]}}, "backward": {"rev-vdW-DF2_zero_point_change_to_the_top_eV": -0.03, "rev-vdW-DF2_prefactor_over_the_top_at_300_°C_per_s": "6.8e+12", "log10_rate_constant_per_s": {"rev-vdW-DF2": [1.7, 3.7, 5.1], "r²SCAN+rVV10": [1.9, 3.8, 5.2], "optB88-vdW": [1.2, 3.3, 4.7], "RPBE": [1.7, 3.7, 5.1], "range": [0.7, 0.5, 0.5], "range_without_RPBE": [0.7, 0.5, 0.5]}}, "from_the_gas": {"about": "Of an ideal gas that is trapped at every collision, and then either leaves or takes this step, on 15 sites a nm².", "collisions_per_site_and_s_at_10_Pa": [11000.0, 9600.0, 8900.0], "log10_chance_per_collision": {"rev-vdW-DF2": [0.0, 0.0, 0.0], "r²SCAN+rVV10": [0.0, 0.0, 0.0], "optB88-vdW": [0.0, 0.0, 0.0], "RPBE": [-3.4, -3.6, -3.8], "range": [3.4, 3.6, 3.8], "range_without_RPBE": [0.0, 0.0, 0.0]}}}, "in_rev-vdW-DF2": {"apart": {"CH3C(CH3)O*": "C to 1 Al; O to 1 Al and 2 Ti", "CH3CCH3*": "C to 2 Al", "O*": "O to 2 Al and 2 Ti"}, "along_the_path": {"before": {"eV_against_the_top_on_the_structures_mesh": -0.24, "parting_C5–O10_Å": 1.55, "bonded": "C to 1 Al; O to 1 Al and 2 Ti"}, "top": {"eV_against_the_top_on_the_structures_mesh": 0.0, "parting_C5–O10_Å": 2.1, "bonded": "C to 1 Al; O to 1 Al and 2 Ti"}, "after": {"eV_against_the_top_on_the_structures_mesh": -1.39, "parting_C5–O10_Å": 3.0, "bonded": "C to 2 Al; O to 2 Al and 2 Ti"}}, "at_the_top": {"bonds_to_the_slab_Å": {"C5–Al(s)": [2.04], "O10–Al(s)": [1.92], "O10–Ti(s)": [2.04, 2.04]}, "own_bonds_Å": {"C1–C5": 1.48, "C5–C6": 1.48}, "bader_charge_e": -1.78, "bader_charges_e": {"C1": -0.01, "C5": -0.44, "C6": -0.01, "O10": -1.41}, "work_function_eV": {"clean": 4.29, "with_it": 3.79}, "d_band_centre_of_the_bonded_atoms_when_clean_eV": 1.13, "largest_move_of_a_slab_atom_Å": 0.42, "wavenumbers_cm-1": "151i 95 119 155 166 198 247 264 326 398 401 506 811 860 975 988 1156 1163 1308 1320 1378 1394 1406 1427 2844 2846 2908 2909 2943 2947", "structure_Å": "C1 0.00 0.00 2.60; H2 0.94 -0.11 3.17; H3 -0.79 0.30 3.31; H4 0.09 0.85 1.89; C5 -0.44 -1.25 1.93; C6 -0.01 -2.50 2.60; H7 0.09 -3.34 1.89; H8 -0.81 -2.80 3.30; H9 0.93 -2.39 3.18; O10 0.68 -1.25 0.15; Al(s) -1.74 -1.24 0.36; Ti(s) 0.47 -2.66 -1.31; Ti(s) 0.47 0.17 -1.30; Al(s) 2.60 -1.25 0.11"}}, "notes": ["No barrier was sought between the gas and its adsorbed state."], "notes_on_the_results": {"doubts": ["The minimum just after the top lies 0.31 eV below the products apart, so the way back from there is that much higher."]}, "run_times": ["a search for a fragment's poses with the learned potential PET-MAD (94 atoms): 620 s on 16 vCPUs (AMD EPYC).", "a search for a step's saddles with the learned potential PET-MAD (94 atoms): 954 s on 16 vCPUs (Intel Xeon).", "rev-vdW-DF2 search for a saddle and its ends in our DFT code, with the learned potential PET-MAD choosing the steps (94 atoms): 899 s on 16 vCPUs (Intel Xeon).", "rev-vdW-DF2 relaxation of a slab in our DFT code (84 atoms): 24 s on 16 vCPUs (AMD EPYC).", "rev-vdW-DF2 single point on a slab in our DFT code, with a search for lower electronic states, 3 runs (84 to 94 atoms): 22 to 271 s each on 16 vCPUs (AMD EPYC).", "r²SCAN+rVV10 single point on a slab in our DFT code, with a search for lower electronic states, 2 runs (84 to 94 atoms): 85 to 210 s each on 16 vCPUs (AMD EPYC, Intel Xeon).", "optB88-vdW single point on a slab in our DFT code, with a search for lower electronic states, 2 runs (84 to 94 atoms): 35 to 58 s each on 16 vCPUs (AMD EPYC).", "RPBE single point on a slab in our DFT code, with a search for lower electronic states, 2 runs (84 to 94 atoms): 26 to 34 s each on 16 vCPUs (AMD EPYC).", "searches for saddles and their ends with a learned potential, and not DFT (94 atoms): 26 s on one shared H100.", "rev-vdW-DF2 force constants of an adsorbate by finite differences in our DFT code, 2 runs (94 atoms): 517 to 950 s each on 16 vCPUs (AMD EPYC, Intel Xeon)."]}